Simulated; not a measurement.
{"formula": "Fe2Ni6Cu", "space_group": "C2/m", "property": "plasma frequency and Fermi velocity", "method": {"name": "r²SCAN", "program": "The DFT code and BoltzTraP2 26.3.1", "known_error": "In our tests on 28 metals, its plasma frequencies missed the measured ones by 13% in the median and were mostly too high, most of all in the magnets Fe and FeSn, at 1.7 and 2.6 times the measured."}, "notes": ["The sums over the Fermi surface are at 300 K, without spin–orbit coupling. The plasma frequency is Drude's, unscreened. All electrons are taken to have one mean free path λ, which isn't calculated. Correlations that make electrons heavier are left out.", "These are the figures of the magnetic order that is given, and can change much with that order.", "The remaining notes are on the crystal's structure and ground state.", "r²SCAN puts the magnetic metals Cr, Fe and Co too low in energy beside many of their compounds, so one that has been made can seem unstable, most of all where that element is among its competing phases.", "r²SCAN can give a metal moments that are too large, or that the real one lacks, and can choose the wrong order."], "caution": "Some of these results are doubtful; see the notes after them.", "structure": {"cell": {"a": 7.775, "b": 3.554, "c": 7.429, "beta": 107.12}, "sites": [["Fe", "4i", 0.3277, 0, 0.7752], ["Ni", "4i", 0.0028, 0, 0.3366], ["Ni", "4i", 0.3351, 0, 0.4468], ["Ni", "4i", 0.3356, 0, 0.1127], ["Cu", "2a", 0, 0, 0]], "relaxed_in": "r²SCAN", "starting_structure": "a calculated one from the Alexandria database"}, "values": {"plasma_frequency_eV": 5.92, "rms_fermi_velocity_1e5_m_per_s": 4.55, "resistivity_times_mean_free_path_1e-16_ohm_m2": 9.57, "lowest_plasma_frequency_eV": 5.86, "highest_plasma_frequency_eV": 6.02, "resistivity_times_mean_free_path_along_best_axis_1e-16_ohm_m2": 8.74, "resistivity_times_mean_free_path_along_worst_axis_1e-16_ohm_m2": 10.8, "spin_polarisation_of_current_percent": 79}, "ground_state": {"method": "r²SCAN", "program": "dft", "energy_above_hull_meV_per_atom": 60, "magnetic_order": "ferromagnetic"}, "notes_on_the_results": {"notes": ["The plasma frequency is 6.02 eV at 9° from [10−1], 5.89 at 12° from [101] and 5.86 along b, with a root mean square of 5.92.", "The resistivity times λ is 8.74 × 10⁻¹⁶ Ω m² along b, 9.39 at 12° from [10−1] and 10.8 at 15° from [101], with a harmonic mean of 9.57.", "The mean plasma frequency is 5.60 eV for the majority spin and 1.91 eV for the minority spin, which add in squares. In these sums the two spins have 0.14 and 0.56 states per eV and atom, with root-mean-square velocities of 9.51 and 1.65 × 10⁵ m/s. With one relaxation time, the current's spin polarisation is 79%, in favour of the majority spin.", "A check of the slopes at some points suggests that the interpolation makes the plasma frequency about 5% too low."]}, "run_times": {"this_property": ["r²SCAN single point with band energies, 54 runs (9 atoms, 960 k-points, spin-polarised): from 22 s to 96 s (both of those: bands at 401 k-points) on 16 vCPUs, summing to 38 min.", "BoltzTraP2, band interpolation and Boltzmann transport, 3 runs (9 atoms): from 45 s (14 bands, 209 irreducible k-points) to 58 s (15 bands, 1,566 irreducible k-points) on 4 vCPUs (AMD EPYC), summing to 2.6 min.", "BoltzTraP2, band interpolation and Boltzmann transport, 2 runs (9 atoms, 15 bands): 94 s (4,450 irreducible k-points) and 9.4 min (12,826 irreducible k-points) on 32 vCPUs.", "Together these used 16 vCPU-hours."]}}